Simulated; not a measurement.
{"formula": "AgSbF6", "space_group": "Ia-3", "property": "electronic permittivity and Born charges", "method": {"name": "HSE06 perturbation theory, with the ions held, on the structure from r²SCAN", "program": "dft", "known_error": "In our tests of HSE06 on 19 crystals without moments, the electronic permittivity was typically 2% from the measured one, and at worst 35% too low."}, "notes": ["The indices and the reflectance, at normal incidence, hold well below the gap and above the vibrations, and the polarisability is by Clausius and Mossotti's relation.", "Tensors have x along a and y in the plane of a and b, and a Born tensor is that of the atom at its site's listed position, with a row for each direction of the field.", "The structure's stability wasn't tested in HSE06.", "The values leave out spin–orbit coupling.", "The remaining notes are on the crystal's structure and ground state.", "r²SCAN puts Cu's and Ag's filled d levels too high, so such a compound's gap is typically 1 to 2 eV too narrow, and can close.", "With spin–orbit coupling a gap in r²SCAN is usually too narrow, so it needn't be nearer the real one than the gap without."], "caution": "The crystal's structure or ground state is in some doubt; see the notes after the results.", "values": {"electronic_permittivity": 2.28, "refractive_index": 1.51, "principal_refractive_indices": [1.509, 1.509, 1.509], "birefringence": 0.0, "reflectance_below_the_gap": 0.041, "electronic_polarisability_Å3_per_formula_unit": 8.18, "electronic_permittivity_tensor": [[2.28, 0, 0], [0, 2.28, 0], [0, 0, 2.28]], "born_charges_e": [{"site": "Ag", "mean": 1.42, "tensor": [[1.42, -0.17, -0.09], [-0.09, 1.42, -0.17], [-0.17, -0.09, 1.42]]}, {"site": "Sb", "mean": 4.27, "tensor": [[4.27, -0.11, 0.01], [0.01, 4.27, -0.11], [-0.11, 0.01, 4.27]]}, {"site": "F", "mean": -0.95, "tensor": [[-1.06, -0.31, 0.21], [-0.32, -0.93, 0.2], [0.25, 0.22, -0.86]]}]}, "structure": {"cell": {"a": 9.72}, "sites": [["Ag", "8a", 0, 0, 0], ["Sb", "8b", 0.25, 0.25, 0.25], ["F", "48e", 0.1039, 0.1361, 0.3118]], "relaxed_in": "r²SCAN", "starting_structure": "a measured one from the Crystallography Open Database"}, "ground_state": {"method": "r²SCAN", "program": "dft", "energy_above_hull_meV_per_atom": 0, "magnetic_order": "none"}, "notes_on_the_results": {"notes": ["The remaining notes are on the crystal's structure and ground state.", "Learned potentials relaxed some other structures of this formula and put them higher, and DFT didn't calculate them, so one may still be lower.", "The ground state's band edges weren't searched for again with spin–orbit coupling, so its gap with that may be too wide."]}, "run_times": {"this_property": ["HSE06 single point (32 atoms, 3×3×3 k-mesh): 36 s on 16 vCPUs (AMD EPYC).", "HSE06 DFPT permittivity and Born charges with their ground state (32 atoms, 3×3×3 k-mesh): 4.6 min on 32 vCPUs (AMD EPYC).", "Together these used 2.6 vCPU-hours."]}}